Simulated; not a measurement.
{"formula": "C2H6N4S2", "space_group": "C2/c", "property": "relaxed structure and formation energy", "method": {"name": "r²SCAN+rVV10", "program": "dft", "known_error": "On molecular and organic crystals with hydrogen in our tests, none with a Hubbard U, it put 14 formation energies 0.1 eV per atom below their measured enthalpies, and made volumes 5% too small, on average. Its competing phases and elements may have used any of our builds. Put on one zero, their energies agreed within 0.13 meV per atom in nine of ten, but about one magnetic run in fifty ended in another state."}, "notes": ["The hull is built from a list of measured and predicted phases of these elements, in the same method. Most of those were relaxed by a learned potential and then loosely by DFT, which in a few left the potential's cell as it was.", "The formation energy leaves out zero-point energy, which matters with so much hydrogen, and in our tests those of compounds rich in N–H bonds lay 0.06 to 0.19 eV per atom below their measured enthalpies.", "The cohesive energy is relative to free atoms, and not to free molecules.", "An organic compound can lie far above the hull and still keep, since its bonds change only over high barriers.", "The groups are judged by their atoms' distances, and leave out bonds to metals.", "A label such as C1 counts that element's sites, in the structure's order.", "The formation energy is relative to graphite, H₂ molecules, N₂ molecules and orthorhombic S₈.", "In a crystal of molecules, the gap in r²SCAN+rVV10 was typically 35 to 45% narrower than by G₀W₀ in our tests."], "caution": "Some of these results are doubtful; see the notes after them.", "structure": {"cell": {"a": 20.8, "b": 4.442, "c": 13.78, "beta": 108.79}, "sites": [["C", "8f", 0.1084, 0.1554, 0.0005], ["C", "8f", 0.1429, 0.205, 0.2423], ["H", "8f", 0.0439, 0.2993, 0.1615], ["H", "8f", 0.0571, 0.1239, 0.5696], ["H", "8f", 0.0793, 0.4943, 0.7731], ["H", "8f", 0.1708, 0.4453, 0.9603], ["H", "8f", 0.2032, 0.3073, 0.0847], ["H", "8f", 0.1937, 0.1192, 0.689], ["N", "8f", 0.0861, 0.3647, 0.2189], ["N", "8f", 0.1029, -0.0255, 0.077], ["N", "8f", 0.1489, -0.005, 0.1745], ["N", "8f", 0.1643, 0.3169, 0.0178], ["S", "8f", 0.0444, 0.1606, 0.887], ["S", "8f", 0.2083, 0.2515, 0.3526]], "relaxed_in": "r²SCAN+rVV10", "before_relaxation": {"source": "a measured one from the Crystallography Open Database", "space_group": "C2/c", "cell": {"a": 20.825, "b": 4.536, "c": 14.368, "beta": 109.33}, "sites": [["C", "8f", 0.1082, 0.187, 0.0014], ["C", "8f", 0.1444, 0.233, 0.2426], ["H", "8f", 0.0576, 0.404, 0.1688], ["H", "8f", 0.063, 0.1049, 0.5827], ["H", "8f", 0.0799, 0.4652, 0.7786], ["H", "8f", 0.1662, 0.4777, 0.9779], ["H", "8f", 0.1851, 0.3953, 0.0639], ["H", "8f", 0.1895, 0.1139, 0.6827], ["N", "8f", 0.0874, 0.3873, 0.2244], ["N", "8f", 0.1013, 0.0388, 0.0787], ["N", "8f", 0.1508, 0.0583, 0.1716], ["N", "8f", 0.1642, 0.3391, 0.0146], ["S", "8f", 0.0445, 0.1661, 0.8908], ["S", "8f", 0.209, 0.2532, 0.3512]]}}, "values": {"formation_energy_eV_per_atom": -0.134, "energy_above_hull_meV_per_atom": 111, "cohesive_energy_eV_per_atom": 4.05, "band_gap_eV": 3.86, "gap_is_direct": false, "least_direct_gap_eV": 3.99, "density_g_per_cm3": 1.66, "volume_Å3_per_atom": 10.76, "magnetic_order": "none", "covalent_groups_of_non_metals_per_formula_unit": {"C2H6N4S2": 1}, "dimensions_of_bonding": 0, "is_polar": false, "nearest_neighbours_Å": {"H–N": 1.01, "C–N": 1.32, "C–S": 1.69}, "neighbours": {"C1 and C2": "2 N at 1.32 to 1.36 Å (118° apart) and 1 S at 1.69 to 1.70 Å", "H1 and H5": "1 N at 1.01 to 1.02 Å, facing 1 S at 2.65 to 2.68 Å (N–H···S 122 to 140°)", "H2, H3, H4 and H6": "1 N at 1.02 Å, facing 1 S at 2.32 to 2.43 Å (N–H···S 151 to 171°)", "N1 and N4": "2 H at 1.01 to 1.02 Å (117 to 118° apart) and 1 C at 1.32 to 1.33 Å", "N2 and N3": "1 H at 1.02 Å, 1 C at 1.35 to 1.36 Å and 1 N at 1.38 Å (C–N–N 121 to 122°)", "S1 and S2": "1 C at 1.69 to 1.70 Å"}, "lowest_mixture_of_other_formulas": [{"formula": "C3H6N6", "space_group": "P2_1/c", "share_of_atoms": 0.5, "formation_energy_eV_per_atom": -0.23}, {"formula": "(NH4)2S5", "space_group": "P2_1/c", "share_of_atoms": 0.429, "formation_energy_eV_per_atom": -0.3, "structure_is_from": "the Materials Project"}, {"formula": "C", "share_of_atoms": 0.043}, {"formula": "N2", "space_group": "P4_2/mnm", "share_of_atoms": 0.029, "formation_energy_eV_per_atom": -0.047, "structure_is_from": "the Materials Project"}], "energy_above_that_mixture_meV_per_atom": 111}, "measured": ["The calculation began from the structure of COD 2106722 (Pignedoli et al., Acta Crystallographica B 31, 1903, 1975).", "Measured: volume 11.44 Å³/atom (diffraction)."], "notes_on_the_results": {"notes": ["DFT reaches this structure both by itself and after a learned potential has taken the relaxation's first steps. No distortion of lower symmetry was looked for, except any that an order of spins or orbitals brings, so the crystal may be unstable against one.", "Its volume ends 6% smaller than in the measured structure from which it began. The calculation leaves out thermal and zero-point expansion.", "The strongest bonds, judged by their lengths, form separate C₂H₆N₄S₂ groups, and the shortest contact between those is H–S at 2.32 Å. Between atoms other than H it is N–N at 3.23 Å.", "Learned potentials relaxed some other structures of this formula and put them higher, and DFT didn't calculate them, so one may still be lower.", "The relaxed crystal is itself among the listed phases, and the Materials Project or the COD lists a sample in its space group.", "No moments survive from a start with parallel spins.", "The band gap is indirect, from Γ to a point near k = (0, 0.35, 0). The least direct gap lies at a point near k = (0.17, 0.2, −0.11). Here k is in the reciprocal axes of the conventional cell."]}, "run_times": {"relaxation_and_ground_state": ["The learned potential PET-MAD, first guess at the structure, which DFT may not use (56 atoms): 21 s on 4 vCPUs (Intel Xeon).", "r²SCAN+rVV10 single point (56 atoms, 24 k-points, spin-polarised): 46 s on 4 vCPUs (Intel Xeon Platinum 8488C).", "r²SCAN+rVV10 single point (56 atoms, 25 k-points, spin-polarised): 3 s on one H100 GPU.", "r²SCAN+rVV10 relaxation (56 atoms, 24 k-points, 12 steps): 6 s on one H100 GPU.", "r²SCAN+rVV10 relaxation, 2 runs (56 atoms, 2 steps): 7 s (25 k-points) and 9 s (60 k-points) on 16 vCPUs (AMD EPYC 9R45).", "r²SCAN+rVV10 relaxation, 2 runs (56 atoms, 15 k-points): 28 s (9 steps) and 28 s (6 steps) on 4 vCPUs (AMD EPYC 9R45).", "r²SCAN+rVV10 single point with band energies (56 atoms, 25 k-points, bands at 63 k-points): 22 s on 16 vCPUs (AMD EPYC).", "r²SCAN+rVV10 single point with band energies, 2 runs (56 atoms, 25 k-points): 3 s (bands at 15 k-points) and 3 s (bands at 22 k-points) on one H100 GPU.", "Together these used 18 vCPU-minutes and 15 s of an H100."]}}